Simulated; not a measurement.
{"formula": "Ca3Sc2HfAs6", "space_group": "C2/m", "property": "electric field gradients and quadrupole couplings", "method": {"name": "r²SCAN", "program": "dft", "known_error": "In our tests on 74 crystals, 83 quadrupole couplings of various elements lay typically 10% from the measured ones, and within 25% four times in five, though small ones can be far off."}, "notes": ["The gradients are for atoms at rest. Vzz is the tensor's principal value of largest size. A coupling is the size of eQVzz/h, for the isotope's tabulated quadrupole moment Q (Stone, IAEA, INDC(NDS)-0833, 2021). A site's number counts its element's sites in the structure's order.", "Spin–orbit coupling is left out, which can move the gradients at and beside Hf. In our tests it moved some heavy elements' by next to nothing, and Bi's in Bi₂Se₃ by over half."], "caution": "Some of these results are doubtful; see the notes after them.", "structure": {"cell": {"a": 6.888, "b": 11.917, "c": 7.144, "beta": 108.72}, "sites": [["Ca", "2a", 0, 0, 0], ["Ca", "4g", 0, 0.3321, 0], ["Sc", "4h", 0, 0.1665, 0.5], ["Hf", "2d", 0, 0.5, 0.5], ["As", "4i", 0.245, 0, 0.7227], ["As", "8j", 0.2388, 0.3353, 0.7225]], "relaxed_in": "r²SCAN", "starting_structure": "a calculated one from the Alexandria database"}, "values": {"sites": {"Ca1": {"Vzz_1e21_V_per_m2": 0.58, "asymmetry": 0.29, "isotope": "43Ca", "quadrupole_coupling_size_MHz": 0.577, "highest_NQR_line_MHz": 0.122}, "Ca2": {"Vzz_1e21_V_per_m2": -0.33, "asymmetry": 0.67, "isotope": "43Ca", "quadrupole_coupling_size_MHz": 0.325, "highest_NQR_line_MHz": 0.066}, "Sc": {"Vzz_1e21_V_per_m2": -0.26, "asymmetry": 0.03, "isotope": "45Sc", "quadrupole_coupling_size_MHz": 1.36, "highest_NQR_line_MHz": 0.292}, "Hf": {"Vzz_1e21_V_per_m2": -1.07, "asymmetry": 0.08, "isotope": "177Hf", "quadrupole_coupling_size_MHz": 87.4, "highest_NQR_line_MHz": 18.7}, "As1": {"Vzz_1e21_V_per_m2": -1.52, "asymmetry": 0.55, "Vzz_axis": "at 65° to its shortest bond (to Hf)", "isotope": "75As", "quadrupole_coupling_size_MHz": 11.4, "highest_NQR_line_MHz": 6.0}, "As2": {"Vzz_1e21_V_per_m2": -1.5, "asymmetry": 0.54, "Vzz_axis": "at 64° to its shortest bond (to Hf)", "isotope": "75As", "quadrupole_coupling_size_MHz": 11.3, "highest_NQR_line_MHz": 5.9}}}, "ground_state": {"method": "r²SCAN", "program": "dft", "energy_above_hull_meV_per_atom": 64, "magnetic_order": "none"}, "notes_on_the_results": {"notes": ["By Löwdin's projections, As1's p orbital along the axis of Vzz holds 1.37 electrons, and the two across it 1.34 each on average; As2's p orbital along the axis of Vzz holds 1.37 electrons, and the two across it 1.34 each on average. These counts move charge from anions to cations, so they compare only between sites with like neighbours, and to about 0.03 electron. In our tests an imbalance of under 0.2 electron followed the gradient poorly.", "At Ca1, Ca2, Sc and Hf, a coarser mesh of k-points may change the gradient by up to a quarter, or by 0.04 × 10²¹ V/m² where it is small."]}, "run_times": {"this_property": ["r²SCAN single point with electric field gradients, 2 runs (12 atoms): 22 s (800 k-points) and 24 s (7×7×7 k-mesh) on 16 vCPUs.", "r²SCAN single point (12 atoms, 7×7×7 k-mesh): 21 s on 16 vCPUs (AMD EPYC).", "Together these used 18 vCPU-minutes."]}}